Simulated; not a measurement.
{"formula": "Nb2ZnAl3", "space_group": "P6_3/mmc", "property": "electric field gradients and quadrupole couplings", "method": {"name": "r²SCAN", "program": "dft", "known_error": "In our tests on 74 crystals, 83 quadrupole couplings of various elements lay typically 10% from the measured ones, and within 25% four times in five, though small ones can be far off."}, "notes": ["The gradients are for atoms at rest. Vzz is the tensor's principal value of largest size. A coupling is the size of eQVzz/h, for the isotope's tabulated quadrupole moment Q (Stone, IAEA, INDC(NDS)-0833, 2021)."], "caution": "Some of these results are doubtful; see the notes after them.", "values": {"sites": {"Nb": {"Vzz_1e21_V_per_m2": -4.49, "asymmetry": 0.0, "isotope": "93Nb", "quadrupole_coupling_size_MHz": 34.7, "highest_NQR_line_MHz": 5.79}, "Zn": {"Vzz_1e21_V_per_m2": 2.13, "asymmetry": 0.0, "isotope": "67Zn", "quadrupole_coupling_size_MHz": 6.28, "highest_NQR_line_MHz": 1.88}, "Al": {"Vzz_1e21_V_per_m2": 0.36, "asymmetry": 0.29, "Vzz_axis": "at right angles to c", "isotope": "27Al", "quadrupole_coupling_size_MHz": 1.26, "highest_NQR_line_MHz": 0.372}}}, "structure": {"cell": {"a": 5.134, "c": 8.108}, "sites": [["Nb", "4f", "1/3", "2/3", 0.0664], ["Zn", "2a", 0, 0, 0], ["Al", "6h", 0.8288, 0.6576, 0.25]], "relaxed_in": "r²SCAN", "starting_structure": "a calculated one from the Alexandria database"}, "ground_state": {"method": "r²SCAN", "program": "dft", "energy_above_hull_meV_per_atom": 25, "magnetic_order": "none"}, "notes_on_the_results": {"notes": ["By Löwdin's projections, Al's p orbital along the axis of Vzz holds 0.76 electrons, and the two across it 0.90 each on average. These counts move charge from anions to cations, so they compare only between sites with like neighbours, and to about 0.03 electron. In our tests an imbalance of under 0.2 electron followed the gradient poorly.", "At Nb and Zn, a coarser mesh of k-points may change the gradient by up to a quarter, or by 0.04 × 10²¹ V/m² where it is small."]}, "run_times": {"this_property": ["r²SCAN single point with electric field gradients (12 atoms, 1,176 k-points): 7 s on 16 vCPUs (AMD EPYC).", "r²SCAN single point with electric field gradients (12 atoms, 600 k-points): 13 s on 4 vCPUs (AMD EPYC).", "r²SCAN single point (12 atoms, 600 k-points): 17 s on 4 vCPUs (AMD EPYC).", "Together these used 3.9 vCPU-minutes."]}}